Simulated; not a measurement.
{"formula": "ScTiSbO6", "space_group": "P-31c", "property": "Seebeck coefficient against doping and temperature", "of": {"carriers": "electrons"}, "method": {"name": "Boltzmann equation at a constant relaxation time, on HSE06's bands with spin–orbit coupling, as our own script fitted them to its levels and r²SCAN's", "program": "The DFT code and BoltzTraP2 26.3.1", "known_error": "In our only tests with gaps over 1 eV in r²SCAN, on three oxides and TiCoSb, whose gaps reach 2.2 eV, it fell short of all 14 measured coefficients, typically by a third. Our checks add no k-points between the lines that a note describes, so a value can occasionally be off by several times what they show, above all where many bands cross near an edge, as in a supercell."}, "notes": ["Each mass is that of one parabolic band with as many electrons and the same conductivity or Seebeck coefficient.", "The values without an axis are for grains of all orientations side by side.", "While one sign of carrier conducts, the coefficient depends on how the relaxation time changes with energy, and not on its length. The second set of values has scattering in proportion to the density of states, which in doped crystals missed measurements by more, nearly always falling short, and sometimes had the wrong sign.", "Doping only moves the Fermi level in the static crystal's bands, which is crude at 10²¹ per cm³. Phonon drag and polarons are left out, and whether the crystal can be so doped or so heated isn't calculated.", "The remaining notes are on the crystal's structure and ground state.", "In a wide-gap oxide of Ti, V, Nb, Ta, Mo or W, the gap in r²SCAN is typically 0 to 15% below the measured edge of absorption, by our tests."], "caution": "Some of these results are doubtful; see the notes after them.", "values": {"net_doping_per_cm3": [1e+18, 1e+19, 1e+20, 1e+21], "seebeck_coefficient_microvolt_per_K": {"300 K": [-664, -466, -274, -124], "600 K": [-777, -579, -382, -197], "900 K": [-818, -620, -422, -226]}, "seebeck_coefficient_with_scattering_by_density_of_states_microvolt_per_K": {"300 K": [-587, -390, -197, -40], "600 K": [-698, -499, -303, -126], "900 K": [-758, -560, -363, -174]}, "seebeck_coefficient_by_axis_microvolt_per_K": {"a": {"300 K": [-667, -470, -278, -130], "600 K": [-784, -586, -389, -204], "900 K": [-824, -626, -427, -231]}, "c": {"300 K": [-648, -450, -257, -92], "600 K": [-735, -537, -339, -148], "900 K": [-773, -574, -376, -178]}}, "conductivity_over_relaxation_time_1e18_per_ohm_m_s": {"300 K": [0.017, 0.16, 1.6, 12], "600 K": [0.011, 0.11, 1.1, 9.7], "900 K": [0.0086, 0.085, 0.85, 7.9]}, "conductivity_over_relaxation_time_by_axis_1e18_per_ohm_m_s": {"a": {"300 K": [0.02, 0.2, 2.0, 15], "600 K": [0.014, 0.14, 1.4, 13], "900 K": [0.011, 0.11, 1.1, 11]}, "c": {"300 K": [0.009, 0.089, 0.86, 5.9], "600 K": [0.0047, 0.047, 0.46, 3.7], "900 K": [0.003, 0.03, 0.29, 2.5]}}, "fermi_level_above_the_conduction_band_bottom_eV": {"300 K": [-0.13, -0.07, -0.01, 0.07], "600 K": [-0.34, -0.22, -0.1, 0.03], "900 K": [-0.57, -0.39, -0.21, -0.03]}, "conductivity_mass_in_electron_masses": {"300 K": [1.7, 1.7, 1.8, 2.3], "600 K": [2.5, 2.5, 2.6, 2.9], "900 K": [3.3, 3.3, 3.3, 3.6]}, "seebeck_mass_in_electron_masses": {"300 K": [3.7, 3.8, 3.8, 4.7], "600 K": [4.5, 4.5, 4.5, 4.7], "900 K": [4.1, 4.1, 4.1, 4.0]}, "highest_power_factor_over_relaxation_time_1e10_W_per_m_K2_s": {"300 K": 19, "600 K": 38, "900 K": 40}, "doping_at_that_power_factor_per_cm3": {"300 K": 1e+21, "600 K": 1e+21, "900 K": 1e+21}, "seebeck_coefficient_at_that_power_factor_microvolt_per_K": {"300 K": -124, "600 K": -197, "900 K": -226}, "gap_of_these_bands_eV": 4.44}, "structure": {"cell": {"a": 5.103, "c": 9.12}, "sites": [["Sc", "2b", 0, 0, 0], ["Ti", "2c", "1/3", "2/3", 0.25], ["Sb", "2d", "2/3", "1/3", 0.25], ["O", "12i", 0.0025, 0.3497, 0.1334]], "relaxed_in": "r²SCAN", "starting_structure": "a calculated one from the Alexandria database"}, "ground_state": {"method": "r²SCAN", "program": "dft", "energy_above_hull_meV_per_atom": 58, "magnetic_order": "none"}, "notes_on_the_results": {"notes": ["The bands are r²SCAN's, corrected by a fit to HSE06's own levels at 38 k-points. Near the edges the fit misses a point that is left out of it by about 5 meV, on average.", "The bands have a gap of 4.44 eV, against a gap of 3.19 eV in r²SCAN with spin–orbit coupling.", "Within 0.3 eV of their bottom, the conduction bands have minima at M (3 valleys), at a point near k = (0.33, 0.33, 0.25) (2 valleys, 0.11 eV higher), at Γ (one valley, 0.14 eV higher) and at A (one valley, 0.17 eV higher). Here k is in the reciprocal axes of the conventional cell. Valleys with a barrier of under 15 meV between them count as one. Where two bands cross, the interpolation can make the crossing look like a valley.", "The sums count the calculated bands' states within 1.2 eV of the band edges, with BoltzTraP2's limit on the Fermi function's argument (fd._FD_XMAX) set to 60. For the second set, our script finds the mean squared velocity at each energy in bins of 0.005 meV, on up to eight randomly shifted k-meshes.", "BoltzTraP2 interpolated the bands from 419 k-points that symmetry leaves distinct, and misses further points near the edges by about 2 meV. The crystal's lattice planes lie up to 9.1 Å apart, so each k-point near a band edge was put on a line of 16 across the zone, at right angles to those planes. As a check, the sums were repeated with lines of half as many, and with a Fourier series that is smoother from one line to the next, each time with other random shifts. That changes the given tables of Seebeck coefficients and conductivities by 2% or less, with a coefficient's size taken as at least 86 μV/K and at most 500.", "The highest power factor is sought among the dopings of 10¹⁷ to 10²¹ per cm³ that give the coefficient the carriers' own sign, and leave the Fermi level within 0.5 eV of the gap. At 300, 600 and 900 K it is still rising at one of those limits."]}, "run_times": {"this_property": ["r²SCAN+SOC single point with band energies, 7 runs (18 atoms, 48 k-points): from 4 s (bands at 9 k-points) to 43 s (bands at 82 k-points) on 16 vCPUs, summing to 1.7 min.", "Gaussian-process model of a hybrid's correction to the bands, 3 runs: 1 to 2 s each on 4 vCPUs (AMD EPYC), summing to 4 s.", "HSE06+SOC single point with band energies, 3 runs (18 atoms, 32 k-points, light settings): from 80 s (bands at 12 k-points) to 4.7 min (bands at 9 k-points) on 16 vCPUs, summing to 9.9 min.", "r²SCAN+SOC single point with band energies, 3 runs (18 atoms, 48 k-points, bands at 86 k-points): 41 to 69 s each on 16 vCPUs (Intel Xeon), summing to 2.5 min.", "BoltzTraP2, band interpolation and Boltzmann transport, 3 runs (18 atoms, 16 bands): from 34 s to 38 s (both of those: 419 irreducible k-points) on 4 vCPUs (AMD EPYC), summing to 1.8 min.", "BoltzTraP2, band interpolation and search for valleys (18 atoms, 16 bands, 167 irreducible k-points): 5 s on 4 vCPUs (AMD EPYC).", "Together these used 3.9 vCPU-hours."]}}